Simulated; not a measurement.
{"formula": "Mg2PdAu", "space_group": "P4/mmm", "property": "Mössbauer parameters", "of": {"nucleus": "197Au"}, "method": {"name": "r²SCAN", "program": "dft", "known_error": "Those of linear gold(I) were 11 to 38% too small, and those of square-planar gold(III) up to 1.9 mm/s off, most of all where the measured one is near zero."}, "notes": ["Spin–orbit coupling is left out, which can move the gradients at and beside Au. In our tests it moved some heavy elements' by next to nothing, and Bi's in Bi₂Se₃ by over half.", "The line was fitted to shifts from −1.47 to +2.45 mm/s, so one outside that range may be further off."], "structure": {"cell": {"a": 3.21, "c": 6.441}, "sites": [["Mg", "2g", 0, 0, 0.2403], ["Pd", "1c", 0.5, 0.5, 0], ["Au", "1d", 0.5, 0.5, 0.5]], "relaxed_in": "r²SCAN", "starting_structure": "a calculated one from the Open Quantum Materials Database"}, "values": {"sites": {"Au": {"isomer_shift_mm_per_s": null, "quadrupole_splitting_mm_per_s": -0.48, "Vzz_1e21_V_per_m2": -4.54, "asymmetry": 0, "Vzz_axis": "along c"}}}, "ground_state": {"method": "r²SCAN", "program": "dft", "energy_above_hull_meV_per_atom": 1, "magnetic_order": "none"}, "notes_on_the_results": {"notes": ["The parameters are for atoms at rest. Velocities are for the γ ray of 77.3 keV. The splitting has the sign of eQVzz, for the ground level's tabulated quadrupole moment Q of +547 mb (Stone, IAEA, INDC(NDS)-0833, 2021).", "At Au the isomer shift comes out as +4.38 mm/s.", "By Löwdin's projections in the DFT code, Au's d orbitals hold 9.83 electrons, and dxy + dx²−y² − (dxz + dyz)/2 − dz² is 0.00, with z along the axis of Vzz. These counts move charge from anions to cations, so they compare only between sites with like neighbours, and to about 0.03 electron. A positive imbalance makes Vzz more positive, but uneven p orbitals, which aren't counted, often outweigh it.", "The isomer shift is against a source in Pt, from the density at the nucleus by a straight line that is fitted to the measured shifts of 12 sites. It misses those by nearly a fifth of their range, so the shift isn't given as a value."]}, "run_times": {"this_property": ["r²SCAN single point with electric field gradients (4 atoms, 15,000 k-points): 2.6 min on 4 vCPUs (Intel Xeon).", "r²SCAN single point with electric field gradients on a coarser k-mesh as a check (4 atoms, 5,832 k-points): 48 s on 4 vCPUs (Intel Xeon).", "r²SCAN single point (4 atoms, 3,150 k-points): 19 s on 4 vCPUs (AMD EPYC).", "Together these used 15 vCPU-minutes."]}}